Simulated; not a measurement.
{"formula": "NaCrGe2O6", "space_group": "C2/c", "property": "lattice thermal conductivity", "of": {"temperature_K": 600}, "method": {"name": "the phonons' Boltzmann equation with three-phonon, four-phonon and isotope scattering but none by spins, and wave-like tunnelling between branches, on forces from r²SCAN+U", "program": "The DFT code, phono3py 4.13 and FourPhonon 1.3, with our own scripts for the force constants", "known_error": "In our test of r²SCAN near 300 K on 7 crystals with such strongly damped phonons, it was typically a factor of 1.4 from the measured value, and mostly too low. None of those was a metal or a magnet, or held hydrogen."}, "notes": ["The conductivity is a mean over directions, for the perfect lattice as it is at 0 K, whether or not that survives to this temperature.", "The force constants were fitted to the forces in 70 randomly displaced supercells, with Born charges found by perturbation theory with PBEsol+U, on the crystal as relaxed in that, with a U of 2.8 eV on Cr.", "The forces are those of the ferromagnetic state that was calculated, at 0 K. Heat that the spins carry is left out, and so is their scattering of phonons. That scattering would lower the lattice's part, above all where the spins are disordered. In our test at 300 K, MnF₂, MnO and MnTe, and NiO and Fe₂O₃ with a U, came out at 0.7 to 1.4 times their measured conductivities, but Cr₂O₃ at 3.4 times.", "The strongest bonds set the cubic forces' share, which says little of a loosely held atom.", "The carriers' medians are weighted by the heat that each mode carries, and that of the free path needn't be the product of the other two. These medians follow whichever modes still carry the heat, so more scattering can raise them.", "Branches are counted from the lowest at each wavevector.", "The phonons' mesh has 350 wavevectors, and a listed mode's share of the heat is that of all its equivalent wavevectors together. The modes nearest Γ also stand for the longer waves that the mesh misses, so their shares, and those of the lowest frequencies, depend on the mesh. The four-phonon rates are sampled at random, so the lifetime and share of a mode that is scattered mostly that way can be far off.", "Tunnelling between branches is in the conductivity, and is left out of the shares of the heat and of the medians.", "An element's sites are numbered in the order in which the structure lists them.", "The heat capacity and the diffusivity too are the vibrations' alone.", "Wavevectors q are in the reciprocal axes of the conventional cell.", "The remaining notes are on the crystal's structure and ground state.", "In our tests on oxides, the gap in r²SCAN with a U missed measured ones by 0.5 eV on average, and was about as often too wide as too narrow.", "r²SCAN+U can choose the wrong magnetic order, or give one to a crystal that really has none."], "caution": "Some of these results are doubtful; see the notes after them.", "values": {"conductivity_W_per_m_K": 2.5, "conductivity_by_axis_W_per_m_K": {"a": 2.1, "b": 2.4, "c": 3.0}, "isotopically_pure_conductivity_W_per_m_K": 2.5, "conductivity_in_100_nm_grains_W_per_m_K": 2.2, "conductivity_by_axis_within_one_100_nm_grain_W_per_m_K": {"a": 1.9, "b": 2.1, "c": 2.8}, "frequency_below_which_heat_is_carried_in_100_nm_grains_cm-1": {"50%": 78, "90%": 328}, "percent_of_heat_by_the_lowest_three_branches_in_100_nm_grains": 63, "lattice_thermal_diffusivity_mm2_per_s": 0.76, "isochoric_heat_capacity_MJ_per_m3_K": 3.29, "heat_carriers": {"median_free_path_nm": 9.5, "median_speed_km_per_s": 3.4, "median_lifetime_ps": 2.4, "percent_of_heat_capacity_that_carries_half_the_heat": 0.66}, "frequency_below_which_heat_is_carried_cm-1": {"50%": 70, "90%": 282}, "percent_of_heat_by_frequency_cm-1": {"0 to 50": 34, "50 to 100": 34, "100 to 150": 10, "150 to 200": 7, "200 to 250": 4, "250 to 300": 2, "300 to 350": 1, "350 to 400": 1, "400 to 450": 1, "450 to 500": 1, "over 500": 4}, "percent_of_heat_by_branch": {"1": 17, "2": 32, "3": 20, "4": 4, "5": 2, "6": 1, "7 to 60": 24}, "modes_that_carry_the_most_heat": [{"branch": 2, "at": "q = (1/5, 1/5, 0)", "equivalent_wavevectors": 4, "frequency_cm-1": 37, "speed_km_per_s": 3.5, "lifetime_ps": 18, "percent_of_heat": 3.9}, {"branch": 3, "at": "q = (1/5, 0, 0)", "equivalent_wavevectors": 2, "frequency_cm-1": 47, "speed_km_per_s": 6.5, "lifetime_ps": 9.4, "percent_of_heat": 3.7}, {"branch": 2, "at": "q = (0, 1/5, 0)", "equivalent_wavevectors": 2, "frequency_cm-1": 31, "speed_km_per_s": 4.0, "lifetime_ps": 16, "percent_of_heat": 2.8}, {"branch": 2, "at": "q = (0, 0, 1/7)", "equivalent_wavevectors": 2, "frequency_cm-1": 33, "speed_km_per_s": 3.5, "lifetime_ps": 18, "percent_of_heat": 2.7}, {"branch": 3, "at": "q = (0, 1/5, 0)", "equivalent_wavevectors": 2, "frequency_cm-1": 46, "speed_km_per_s": 6.0, "lifetime_ps": 7.0, "percent_of_heat": 2.7}, {"branch": 3, "at": "q = (1/5, 1/5, 0)", "equivalent_wavevectors": 4, "frequency_cm-1": 67, "speed_km_per_s": 5.7, "lifetime_ps": 3.9, "percent_of_heat": 2.2}, {"branch": 3, "at": "q = (0, 0, 1/7)", "equivalent_wavevectors": 2, "frequency_cm-1": 62, "speed_km_per_s": 6.3, "lifetime_ps": 4.5, "percent_of_heat": 2.2}, {"branch": 2, "at": "q = (1/5, 1/5, −1/7)", "equivalent_wavevectors": 4, "frequency_cm-1": 49, "speed_km_per_s": 3.8, "lifetime_ps": 8.2, "percent_of_heat": 2.2}], "heat_capacity_weighted_anharmonic_linewidth_percent_of_frequency": 5.4, "cubic_forces_at_classical_thermal_displacements_percent_of_harmonic": 22, "four_phonon_percent_of_heat_carrying_phonons_scattering": 24, "tunnelling_percent_of_conductivity": 31}, "structure": {"cell": {"a": 9.94, "b": 8.828, "c": 5.461, "beta": 107.35}, "sites": [["Na", "4e", 0, 0.1955, 0.25], ["Cr", "4e", 0, 0.588, 0.25], ["Ge", "8f", 0.2097, 0.0967, 0.772], ["O", "8f", 0.1055, 0.4176, 0.1285], ["O", "8f", 0.1369, 0.0167, 0.9975], ["O", "8f", 0.1394, 0.2739, 0.6849]], "relaxed_in": "r²SCAN+U (U = 1 eV on Cr)", "starting_structure": "a measured one from the Crystallography Open Database"}, "ground_state": {"method": "r²SCAN+U", "program": "dft", "energy_above_hull_meV_per_atom": 0, "magnetic_order": "ferromagnetic", "kind_of_order_is_decided_in_this_method": false}, "notes_on_the_results": {"notes": ["The conductivity would be 26% higher without four-phonon scattering, and 1% lower in the relaxation-time approximation.", "Our own correction for the longest sound waves, which phono3py's mesh samples poorly, gives 11% of the conductivity.", "The grains' walls are taken to scatter every phonon. The conductivity in grains includes 0.77 W/(m K) of tunnelling, which was calculated again with the walls' scattering added to the modes' widths. The values by axis within one grain include tunnelling.", "Tunnelling isn't calculated again for the mean values without four-phonon scattering and with one isotope of each element, but is held at 0.77 W/(m K).", "By the fitted force constants, the lowest optical mode at Γ is 91 cm⁻¹, with 58% of its kinetic energy on O (53% on O2) and 41% on Ge; and the lowest mode of the waves that double the cell, at the zone-boundary point q = (1, 0, 0), is 55 cm⁻¹, with 61% of its kinetic energy on O (45% on O2) and 22% on Ge. A mode can be low because its atoms are heavy, so these shares needn't show which atom is held most loosely.", "At 600 K its phonons are strongly damped. Heat then also shifts their frequencies, which is left out, and can change the value by a third or more.", "A separate calculation of its harmonic spectrum, by frozen waves, found no imaginary mode at its own wavevectors.", "The remaining notes are on the crystal's structure and ground state.", "The magnetic order is undecided, since the lowest states are too close to rank with confidence.", "The gap depends on the order: in r²SCAN+U and on the same k-points, another state, with opposed spins and no net moment, has a gap that is 0.12 eV wider."]}, "run_times": {"this_property": ["Drawing of randomly displaced supercells: 2 s on 4 vCPUs (AMD EPYC).", "r²SCAN+U single point, 74 runs (spin-polarised): from 13 s (60 atoms, 6 k-points) to 54 s (100 atoms, 2×2×2 k-mesh) on 16 vCPUs, summing to 32 min.", "PBEsol+U single point (20 atoms, 45 k-points, spin-polarised): 15 s on 4 vCPUs (AMD EPYC).", "PBEsol+U single point (20 atoms, 168 k-points, spin-polarised): 14 s on 16 vCPUs (AMD EPYC).", "PBEsol+U relaxation (20 atoms, 45 k-points, spin-polarised, 5 steps): 11 s on 16 vCPUs (AMD EPYC).", "PBEsol+U single point with band energies, 3 runs (20 atoms, 168 k-points, spin-polarised): from 17 s (bands at 34 k-points) to 21 s (bands at 107 k-points) on 16 vCPUs (AMD EPYC), summing to 57 s.", "PBEsol+U DFPT permittivity and Born charges with their ground state (20 atoms, 60 k-points, further k-points of its own for the field's response, spin-polarised): 50 s on 16 vCPUs (AMD EPYC).", "phono3py and FourPhonon, phonon Boltzmann transport with three-phonon scattering and randomly sampled four-phonon processes, after a fit of force constants to given forces (20 atoms, 350 three-phonon q-points): 6.4 min on 16 vCPUs (AMD EPYC).", "Together these used 11 vCPU-hours."]}}